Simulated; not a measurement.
{"formula": "YIr3B4", "space_group": "P6_3/m", "property": "electric field gradients and quadrupole couplings", "method": {"name": "r²SCAN", "program": "dft", "known_error": "These runs use's own PAW data, which differ from the ground state's."}, "notes": ["The gradients are for atoms at rest. Vzz is the tensor's principal value of largest size. A coupling is the size of eQVzz/h, for the isotope's tabulated quadrupole moment Q (Stone, IAEA, INDC(NDS)-0833, 2021). A site's number counts its element's sites in the structure's order.", "Spin–orbit coupling is left out, which can move the gradients at and beside Ir. In our tests it moved some heavy elements' by next to nothing, and Bi's in Bi₂Se₃ by over half."], "caution": "Some of these results are doubtful; see the notes after them.", "structure": {"cell": {"a": 7.7, "c": 3.527}, "sites": [["Y", "2c", "1/3", "2/3", 0.25], ["Ir", "6h", 0.3256, 0.0712, 0.25], ["B", "2b", 0, 0, 0], ["B", "6h", 0.4455, 0.3952, 0.25]], "relaxed_in": "r²SCAN", "starting_structure": "a guess, made by putting other elements into another crystal's structure, and relaxing or resizing it with learned potentials"}, "values": {"sites": {"Y": {"Vzz_1e21_V_per_m2": 0.43, "asymmetry": 0.0}, "Ir": {"Vzz_1e21_V_per_m2": 15.3, "asymmetry": 0.44, "Vzz_axis": "along c", "isotope": "191Ir", "quadrupole_coupling_size_MHz": 301, "highest_NQR_line_MHz": 155}, "B1": {"Vzz_1e21_V_per_m2": -1.25, "asymmetry": 0.0, "isotope": "11B", "quadrupole_coupling_size_MHz": 1.23, "highest_NQR_line_MHz": 0.615}, "B2": {"Vzz_1e21_V_per_m2": -0.5, "asymmetry": 0.68, "isotope": "11B", "quadrupole_coupling_size_MHz": 0.494, "highest_NQR_line_MHz": 0.266}}}, "ground_state": {"method": "r²SCAN", "program": "dft", "energy_above_hull_meV_per_atom": 90, "magnetic_order": "none"}, "notes_on_the_results": {"notes": ["By Löwdin's projections in the DFT code, Ir's d orbitals hold 7.79 electrons, and dxy + dx²−y² − (dxz + dyz)/2 − dz² is −0.04, with z along the axis of Vzz. These counts move charge from anions to cations, so they compare only between sites with like neighbours, and to about 0.03 electron. A positive imbalance makes Vzz more positive, but uneven p orbitals, which aren't counted, often outweigh it.", "The gradient at Ir is less sure than the known error says.", "At Y, B1 and B2, a coarser mesh of k-points may change the gradient by up to a quarter, or by 0.04 × 10²¹ V/m² where it is small."]}, "run_times": {"this_property": ["r²SCAN single point with electric field gradients (16 atoms, 1,350 k-points): 1.8 min on 4 vCPUs (Intel Xeon).", "r²SCAN single point with electric field gradients on a coarser k-mesh as a check (16 atoms, 686 k-points): 37 s on 4 vCPUs (Intel Xeon).", "r²SCAN single point (16 atoms, 686 k-points): 11 s on 16 vCPUs (AMD EPYC).", "Together these used 13 vCPU-minutes."]}}